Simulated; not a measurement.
{"formula": "MgTiO3", "space_group": "R-3", "property": "relaxed structure and ground state", "method": {"name": "rVV10", "program": "VASP 6.6.1", "in_general": "The crystal is relaxed with density functional theory in VASP, a plane-wave PAW code, using rVV10, a nonlocal van der Waals functional, with spin. DFT starts from a learned potential's guess (PET-MAD or PET-OMat) where that lies near the starting structure, and from the starting structure too where the guess goes far. A few collinear magnetic orders are tried wherever a moment survives, and the relaxation keeps the starting symmetry unless such an order lowers it. All this is at 0 K, for perfectly ordered crystals, without zero-point energy, spin–orbit coupling or a Hubbard U. VASP gives the energies, forces and stresses, and our own optimiser moves the atoms and the cell, with the stress corrected for the finite cutoff."}, "structure": {"cell": {"a": 5.106, "c": 14.026}, "sites": [["Mg", "6c", 0, 0, 0.145], ["Ti", "6c", 0, 0, 0.3566], ["O", "18f", 0.0172, 0.3708, 0.9197]], "relaxed_in": "rVV10", "starting_structure": "a measured one from the Crystallography Open Database", "before_relaxation": {"space_group": "R-3", "cell": {"a": 5.054, "c": 13.898}, "sites": [["Mg", "6c", 0, 0, 0.1444], ["Ti", "6c", 0, 0, 0.355], ["O", "18f", 0.0174, 0.3726, 0.9203]]}}, "values": {"volume_Å3_per_atom": 10.56, "density_g_per_cm3": 3.78, "formation_energy_eV_per_atom": -3.178, "band_gap_eV": 3.48, "least_direct_gap_eV": 3.5, "magnetic_order": "none"}, "measured": ["Measured at an unlisted temperature: a = 5.054 Å and c = 13.898 Å (Yamanaka, American Mineralogist, 2005; COD 9003758). The relaxed volume is 3.0% larger. In the measured cell, the relaxed fractional coordinates put every atom within 0.03 Å of its measured place."], "notes_on_the_results": {"notes": ["Relaxed MgTiO₃: space group R-3, 10 atoms in the primitive cell, 10.56 Å³ per atom, 3.78 g/cm³", "Neighbours: Mg has 6 O (3 at 2.06 and 3 at 2.18 Å) [MgO₆ octahedron, angles 77 to 102°]. Ti has 6 O (3 at 1.88 and 3 at 2.14 Å) [TiO₆ octahedron, uneven bonds, angles 79 to 103°]. O has 2 Ti at 1.88 and 2.14 Å and 2 Mg at 2.06 and 2.18 Å. The shortest Mg–Ti distance is 2.97 Å, Mg–Mg 3.01 Å and Ti–Ti 3.02 Å.", "Formation energy: −3.178 eV per atom, from hcp Mg (space group P6_3/mmc), hcp Ti (space group P6_3/mmc) and O₂ molecules.", "Magnetism: no moments survive from a start with parallel spins.", "Band gap (rVV10): 3.48 eV, indirect, from a point near k = (0.42, −0.4, 0.32) to a point near k = (0.15, 0.35, 0.43). At their nearest, the two edges' k-points lie 0.22 Å⁻¹ apart. The least direct gap is 3.50 eV, at a point near k = (0.02, 0.42, 0.31). Here k is in the reciprocal axes of the conventional cell."]}, "run_times": {"this_calculation": ["VASP, rVV10 single point, 2 runs (10 atoms): 38 s (4×4×4 k-mesh, spin-polarised, light settings) and 72 s (6×6×6 k-mesh) on 16 vCPUs (AMD EPYC).", "The learned potential PET-OMat, finite-difference Hessian to precondition DFT's relaxation (10 atoms): 8 s on 4 vCPUs (AMD EPYC).", "VASP, rVV10 relaxation (10 atoms, 4×4×4 k-mesh, 4 steps): 1.9 min on 16 vCPUs (AMD EPYC).", "VASP, rVV10 single point with band energies (10 atoms, 98 k-points, bands at 156 k-points): 1.8 min on 16 vCPUs (AMD EPYC).", "Together these used 89 vCPU-minutes."]}}